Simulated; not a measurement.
{"formula": "Bi5O7F", "space_group": "P-1", "property": "band gap", "method": {"name": "HSE06, without phonons or spin–orbit coupling, but for the values that name the coupling", "program": "dft", "known_error": "In our tests on 56 compounds of Tl, Pb or Bi, HSE06 without spin–orbit coupling missed the measured gap by 0.5 eV on average, and was usually too wide."}, "notes": ["HSE06's band edges were sought on its k-mesh, at points where the ground state's bands lie at or near their edges, and where its own levels pointed to a narrower gap. So a place that symmetry doesn't fix is usually taken from those bands, and is only rough.", "The change that spin–orbit coupling makes to the gap is from HSE06 made self-consistent with it.", "In our tests on 16 gaps under 4 eV, HSE06 with the coupling was 0.2 eV narrower than measured on average, and it can be 1 eV narrower in an ionic crystal.", "Coordinates of k are in the reciprocal axes of the conventional cell."], "caution": "The crystal's structure or ground state is in some doubt; see the notes after the results.", "values": {"band_gap_eV": 3.67, "gap_type": "indirect", "valence_top_at": "near k = (−0.36, 0.43, 0.38)", "conduction_bottom_at": "near k = (0.02, 0.26, 0.56)", "least_direct_gap_eV": 3.79, "least_direct_gap_at": "near k = (0.02, 0.26, 0.56)", "band_gap_with_spin_orbit_eV": 3.48, "least_direct_gap_with_spin_orbit_eV": 3.58}, "structure": {"cell": {"a": 4.218, "b": 8.771, "c": 12.374, "alpha": 75.15, "beta": 87.28, "gamma": 86.99}, "sites": [["Bi", "2i", 0.2188, 0.0691, 0.3578], ["Bi", "2i", 0.2693, 0.6649, 0.5273], ["Bi", "2i", 0.2037, 0.2508, 0.7189], ["Bi", "2i", 0.243, 0.4358, 0.1441], ["Bi", "2i", 0.2326, 0.8646, 0.9212], ["O", "2i", 0.1817, 0.3316, 0.3161], ["O", "2i", 0.1889, 0.0014, 0.748], ["O", "2i", 0.2446, 0.8932, 0.5504], ["O", "2i", 0.2097, 0.2872, 0.5406], ["O", "2i", 0.2289, 0.6165, 0.9056], ["O", "2i", 0.3028, 0.7564, 0.3419], ["O", "2i", 0.2934, 0.1953, 0.1335], ["F", "2i", 0.5387, 0.8685, 0.0971]], "relaxed_in": "r²SCAN+rVV10", "starting_structure": "a calculated one from the Alexandria database"}, "ground_state": {"method": "r²SCAN+rVV10", "program": "dft", "energy_above_hull_meV_per_atom": 47, "band_gap_eV": 2.96, "band_gap_with_spin_orbit_eV": 2.78, "magnetic_order": "none"}, "notes_on_the_results": {"notes": ["The remaining notes are on the crystal's structure and ground state.", "The crystal's relaxation moved far from the starting structure."]}, "run_times": {"this_property": ["HSE06 single point with band energies (26 atoms, 24 k-points, bands at 9 k-points): 45 s on 32 vCPUs (AMD EPYC).", "HSE06 single point with band energies (26 atoms, 12 k-points, bands at 4 k-points): 33 s on 16 vCPUs (AMD EPYC).", "HSE06+SOC single point with band energies (26 atoms, 12 k-points, bands at 4 k-points): 2.2 min on 32 vCPUs (AMD EPYC).", "Together these used 1.7 vCPU-hours."]}}